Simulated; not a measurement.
{"formula": "Zr2InC", "space_group": "P6_3/mmc", "property": "relaxed structure and ground state", "method": {"name": "SCAN", "program": "VASP 6.6.1", "in_general": "The crystal is relaxed with density functional theory in VASP, a plane-wave PAW code, using SCAN, a meta-GGA functional, with spin. DFT starts from a learned potential's guess (PET-MAD or PET-OMat) where that lies near the starting structure, and from the starting structure too where the guess goes far. A few collinear magnetic orders are tried wherever a moment survives, and the relaxation keeps the starting symmetry unless such an order lowers it. All this is at 0 K, for perfectly ordered crystals, without zero-point energy, spin–orbit coupling, a Hubbard U or long-range dispersion forces. VASP gives the energies, forces and stresses, and our own optimiser moves the atoms and the cell, with the stress corrected for the finite cutoff."}, "values": {"volume_Å3_per_atom": 18.28, "density_g_per_cm3": 7.02, "formation_energy_eV_per_atom": -0.851, "band_gap_eV": 0.0, "magnetic_order": "none"}, "structure": {"cell": {"a": 3.36, "c": 14.964}, "sites": [["Zr", "4f", "1/3", "2/3", 0.5828], ["In", "2c", "1/3", "2/3", 0.25], ["C", "2a", 0, 0, 0]], "relaxed_in": "SCAN", "starting_structure": "a calculated one from the Materials Project", "before_relaxation": {"space_group": "P6_3/mmc", "cell": {"a": 3.363, "c": 15.034}, "sites": [["Zr", "4f", "1/3", "2/3", 0.5823], ["In", "2c", "1/3", "2/3", 0.25], ["C", "2a", 0, 0, 0]]}}, "notes_on_the_results": {"notes": ["Relaxed Zr₂InC: space group P6_3/mmc, 8 atoms in the primitive cell, 18.28 Å³ per atom, 7.02 g/cm³", "Neighbours: Zr has 3 C at 2.30 Å, 9 Zr (3 at 3.15 and 6 at 3.36 Å) and 3 In at 3.17 Å. In has 6 Zr at 3.17 Å and 6 In at 3.36 Å [anticuboctahedron]. C has 6 Zr at 2.30 Å [CZr₆ octahedron, angles 86 to 94°].", "Formation energy: −0.851 eV per atom, from ω-Zr (space group P6/mmm; SCAN puts this form 15 meV per atom lower than hcp Zr), tetragonal In (space group I4/mmm) and graphite (space group P6_3/mmc).", "Magnetism: no moments. No lower state came from starting with parallel spins.", "Band gap (SCAN): none, so it is a metal. The density of states at the Fermi level, averaged over about 0.1 eV, is 0.27 per eV per atom."]}, "run_times": {"this_calculation": ["VASP, SCAN single point, 4 runs (8 atoms): from 2.4 min (300 k-points, light settings) to 14 min (300 k-points, spin-polarised, light settings) on 4 vCPUs (Intel Xeon), summing to 27 min.", "The learned potential PET-OMat, finite-difference Hessian to precondition DFT's relaxation, 2 runs (8 atoms): 8 to 12 s each on 4 vCPUs (Intel Xeon).", "VASP, SCAN relaxation (8 atoms, 162 k-points, 3 steps): 8.3 min on 4 vCPUs (Intel Xeon).", "VASP, SCAN relaxation (8 atoms, 432 k-points, 3 steps): 5.8 min on 16 vCPUs (AMD EPYC).", "VASP, SCAN single point with band energies (8 atoms, 432 k-points, bands at 96 k-points): 4.4 min on 16 vCPUs (AMD EPYC).", "Together these used 5.1 vCPU-hours."]}}